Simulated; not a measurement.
{"formula": "TaCoIr", "space_group": "P6_3/mmc", "property": "magnetic ordering temperature, exchange couplings and magnons", "method": {"name": "r²SCAN linear response, with a classical Monte Carlo", "program": "The DFT code and UppASD 6.0.2"}, "notes": ["The spins are turned slightly, with all the electrons free to relax, and the energy is mapped on E = −Σ J e·e over pairs of unit vectors, so a positive J favours parallel spins.", "The model leaves out anisotropy, which can hold a collinear order against a small gain.", "The Curie–Weiss temperature is much rougher than an ordering temperature, and can have the wrong sign where couplings compete.", "A coupling's neighbours are the number of such pairs that an atom of its first site has, on average.", "The values leave out spin–orbit coupling.", "The remaining notes are on the crystal's structure and ground state.", "r²SCAN puts the magnetic metals Cr, Fe and Co too low in energy beside many of their compounds, so one that has been made can seem unstable, most of all where that element is among its competing phases.", "r²SCAN can give a metal moments that are too large, or that the real one lacks, and can choose the wrong order."], "caution": "Some of these results are doubtful; see the notes after them.", "structure": {"cell": {"a": 4.244, "c": 5.344}, "sites": [["Ta", "2c", "1/3", "2/3", 0.25], ["Co", "2d", "1/3", "2/3", 0.75], ["Ir", "2a", 0, 0, 0]], "relaxed_in": "r²SCAN", "starting_structure": "a calculated one from the Open Quantum Materials Database"}, "values": {"neel_temperature_K": null, "mean_field_temperature_K": null, "curie_weiss_temperature_K": 74, "model_keeps_the_order": false, "magnon_bandwidth_meV": null, "mean_spins_with_what_they_induce_μB": {"Co": 0.85}, "chief_couplings": [{"pair": "Co–Co", "distance_Å": 3.63, "neighbours": 6, "spins": "opposed", "J_meV": -8.3}, {"pair": "Co–Co", "distance_Å": 4.24, "neighbours": 6, "spins": "parallel", "J_meV": 6.6}, {"pair": "Co–Co", "distance_Å": 5.34, "neighbours": 2, "spins": "parallel", "J_meV": -3.3}, {"pair": "Co–Co", "distance_Å": 5.58, "neighbours": 6, "spins": "opposed", "J_meV": 7.3}, {"pair": "Co–Co", "distance_Å": 6.82, "neighbours": 12, "spins": "parallel", "J_meV": 1.9}, {"pair": "Co–Co", "distance_Å": 7.35, "neighbours": 6, "spins": "parallel", "J_meV": -1.8}]}, "ground_state": {"method": "r²SCAN", "program": "dft", "energy_above_hull_meV_per_atom": 1, "magnetic_order": "antiferromagnetic"}, "notes_on_the_results": {"notes": ["With all its spins parallel, the crystal lies 4.4 meV per spin above this order in r²SCAN, which is far less than in the model. So its spins don't follow the model, and none of these values can be relied on.", "In this calculation it is a metal. The moment on Ta (0.17 μB) counts as induced, and not as a spin. Induced moments are by Hirshfeld's partitioning.", "All of one atom's couplings add up to: Co +53.4 meV. In such a sum each counts as positive where it favours this order. The model fades them out between 12 and 24 Å, and each sum is of the faded ones, though the chief couplings are given whole. In the model, parallel spins lie 17 meV per spin above this order, with the structure held.", "Cooled in UppASD, the model ends in a spiral or canted state, 1.2 meV per spin below this order. That gain is 4.4% of the cooled state's energy. In that state the Co–Co pairs at 4.24 Å that are parallel in this order have a mean cosine of −0.08, and the Co–Co pairs at 5.58 Å that are opposed in this order have a mean cosine of +0.64.", "In a classical Monte Carlo (UppASD) the cooled state orders at 120 K, against 215 K in mean field. Since that state isn't the collinear order that was calculated, neither of its temperatures is given as a value. Couplings from small turns may not hold so far from the calculated order, so they suggest only that turning some spins would lower it. Moments this small change their size as they turn, which the model leaves out, so the temperatures may be wrong by a factor of two or more.", "The response is on a k-mesh of 1,296 points, with a smearing of 0.1 eV.", "A metal's distant couplings converge slowly. In our test on 142 metals of up to 16 atoms, by the force theorem, a k-mesh 1.5 times as fine, with the couplings faded out by 36 Å, changed the mean-field temperature by a median 1%. It changed those stiffnesses and magnon speeds that we would give as values by a median 3%, and one in ten by over 14%, and it reversed the order's stability against small turns in 9 of the metals."]}, "run_times": {"this_property": ["r²SCAN single point (6 atoms, 245 k-points, spin-polarised, light settings): 8 s on 4 vCPUs (AMD EPYC).", "r²SCAN single point with exchange couplings (6 atoms, 1,296 k-points, spin-polarised): 14 min on 8 vCPUs (Intel Xeon).", "UppASD, classical Heisenberg Monte Carlo temperature scan with the model's ground state (2 spins and 1,364 couplings per cell, supercells of some thousands of spins): 8.3 min on 4 vCPUs (AMD EPYC).", "Together these used 2.5 vCPU-hours."]}}